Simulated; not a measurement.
{"formula": "AgCmSe2", "space_group": "P-42_1m", "property": "refractive index and optical absorption", "method": {"name": "r²SCAN+rVV10 by independent particles, moved to HSE06's gap, without excitons, local fields, phonons or spin–orbit coupling", "program": "dft", "known_error": "We have no test on magnets, and in our tests on 54 other crystals with direct gaps over 1.2 eV, it missed the refractive index measured below the gap by 3% on average."}, "notes": ["In a magnet one shift for all transitions is crude, and those within an ion's own shell, which colour many such crystals, are missing. If p, d or f levels of Cm form a band edge, spin–orbit coupling mixes them, which can brighten a weak or forbidden transition, though not one that parity forbids, and can shrink the spread between polarisations. r²SCAN+rVV10 misplaces the f levels of Cm, so the transitions from or to them are unreliable.", "The onsets share the error of HSE06's gap. We have no test on such magnets, and in our tests on four magnetic dioxides of actinides HSE06 missed the measured gap by 0.3 eV on average.", "The remaining notes are on the crystal's structure and ground state.", "Nearly all the compounds of Cm from which the hull is built are copies of like elements' compounds, so a missing competing phase is likelier than usual.", "The gap in r²SCAN+rVV10 is typically 20 to 30% too narrow, by our tests.", "r²SCAN+rVV10 can choose the wrong magnetic order, or give one to a crystal that really has none."], "caution": "Some of these results are doubtful; see the notes after them.", "structure": {"cell": {"a": 6.823, "c": 4.339}, "sites": [["Ag", "2a", 0, 0, 0], ["Cm", "2c", 0, 0.5, 0.2161], ["Se", "4e", 0.2026, 0.7026, 0.7252]], "relaxed_in": "r²SCAN+rVV10", "starting_structure": "a guess, made by putting other elements into another crystal's structure, with its cell estimated from like compounds, by learned potentials and a fit to DFT's volumes"}, "values": {"refractive_index_at_long_wavelengths": 2.82, "electronic_permittivity": 7.96, "refractive_index_at_589_nm": 3.2, "refractive_index_at_589_nm_by_polarisation": {"across c": 3.21, "along c": 3.19}, "birefringence_at_long_wavelengths": 0.07, "birefringence_at_589_nm": 0.022, "abbe_number": null, "onset_of_direct_absorption_at_1_per_μm_eV": 2.24, "onset_above_band_gap_eV": 0.39, "onset_of_direct_absorption_at_10_per_μm_eV": 2.81, "direct_absorption_at_589_nm_per_μm": 0.28, "efficiency_of_an_ideal_solar_cell_0.5_μm_thick_by_direct_absorption_percent": 14.9}, "ground_state": {"method": "r²SCAN+rVV10", "program": "dft", "energy_above_hull_meV_per_atom": 7, "magnetic_order": "antiferromagnetic"}, "notes_on_the_results": {"notes": ["Every transition is moved up by 0.48 eV, which makes the least direct gap 1.85 eV, as in HSE06. That is also its band gap.", "The transition across r²SCAN+rVV10's least direct gap is forbidden or nearly so: its Kane energy 2|p|²/m is under 0.01 eV. The first transition at that point whose mean Kane energy is 1 eV or more lies 0.37 eV higher.", "Direct absorption that is under 1 per μm, but can still matter in a thick piece, begins at the least direct gap of 1.85 eV.", "Some polarisation reaches 1 per μm at 2.21 eV, and at 2.39 eV all of them do, a spread of 0.18 eV. By axis, it is first reached at 2.38 eV across c and 2.21 eV along c.", "Up to 9 eV, the mean ε₂, smoothed by 0.1 eV, has a peak of 10 at 4.5 eV.", "Light of 589 nm lies above the direct gap, so the index there is the real part of a complex one, which we haven't tested and which can change fast with the wavelength. The mean index rises by 0.4068 from 656 to 486 nm, for an Abbe number of 5.4, which doesn't count, since the crystal absorbs at or near those wavelengths.", "Sunlight (AM1.5G) offers 18.3 mA/cm² above the band gap of 1.85 eV, of which a film 500 nm thick on a mirror, with no reflection at its front, absorbs 10.5. With only the radiative loss of a perfect absorber with that gap, a film's efficiency would be 14.9%.", "The order of its spins splits polarisations that the given structure makes alike, so the spread of the onsets is unsure, and the birefringence may owe something to that order."]}, "run_times": {"this_property": ["HSE06 single point with band energies (16 atoms, 3×3×3 k-mesh, bands at 4 k-points, spin-polarised): 8.6 min on 16 vCPUs (Intel Xeon).", "PBEsol+U single point (16 atoms, 2×2×2 k-mesh, spin-polarised): 25 s on 4 vCPUs (Intel Xeon).", "HSE06 single point (16 atoms, 3×3×3 k-mesh, spin-polarised): 5.2 min on 16 vCPUs (Intel Xeon).", "r²SCAN+rVV10 single point with independent-particle optics, 2 runs (16 atoms, 96 k-points, spin-polarised): 87 s (1 k-point for the optics, 73 empty bands) and 29 min (122 empty bands, k·p interpolation between the k-points) on 16 vCPUs (Intel Xeon).", "Together these used 12 vCPU-hours."]}}